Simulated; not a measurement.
{"formula": "Cs2VTe2Se", "space_group": "C2/m", "property": "electric field gradients and quadrupole couplings", "method": {"name": "r²SCAN+rVV10", "program": "dft", "known_error": "In our tests on 74 crystals, none a known magnet or with a U, 83 quadrupole couplings lay typically 10% from the measured ones, but small ones can be far off, and in four salts with nearly degenerate d orbitals Fe's Mössbauer splittings were mostly 1.6 to 3 times too large."}, "notes": ["The gradients are for atoms at rest. Vzz is the tensor's principal value of largest size. A coupling is the size of eQVzz/h, for the isotope's tabulated quadrupole moment Q (Stone, IAEA, INDC(NDS)-0833, 2021). A site's number counts its element's sites in the structure's order.", "Spin–orbit coupling is left out, which can move the gradients at and beside Te. In our tests it moved some heavy elements' by next to nothing, and Bi's in Bi₂Se₃ by over half.", "The gradients are those of the magnetic state, whose order, uneven filling of the orbitals or slight distortion can give a site a gradient or an asymmetry that the structure's symmetry forbids. Where it makes a site's atoms differ, the largest is given. An NQR line leaves out the hyperfine field of that order, which would split it.", "The remaining notes are on the crystal's structure and ground state.", "Without a U, the gap in r²SCAN+rVV10 of a compound with moments on an open d shell can be several times too narrow.", "r²SCAN+rVV10 can choose the wrong magnetic order, or give one to a crystal that really has none."], "caution": "Some of these results are doubtful; see the notes after them.", "values": {"sites": {"Cs1": {"Vzz_1e21_V_per_m2": 4.73, "asymmetry": 0.24, "isotope": "133Cs", "quadrupole_coupling_size_MHz": 0.393, "highest_NQR_line_MHz": 0.084}, "Cs2": {"Vzz_1e21_V_per_m2": 3.49, "asymmetry": 0.26, "isotope": "133Cs", "quadrupole_coupling_size_MHz": 0.29, "highest_NQR_line_MHz": 0.062}, "V": {"Vzz_1e21_V_per_m2": 6.43, "asymmetry": 0.58, "Vzz_axis": "at 90° to its shortest bond (to Se)", "isotope": "51V", "quadrupole_coupling_size_MHz": 8.08, "highest_NQR_line_MHz": 1.67}, "Te1": {"Vzz_1e21_V_per_m2": -6.53, "asymmetry": 0.22}, "Te2": {"Vzz_1e21_V_per_m2": -6.11, "asymmetry": 0.19}, "Se": {"Vzz_1e21_V_per_m2": -2.72, "asymmetry": 0.99}}}, "structure": {"cell": {"a": 14.881, "b": 7.696, "c": 10.799, "beta": 126.4}, "sites": [["Cs", "4i", 0.0844, 0, 0.3458], ["Cs", "4i", 0.2773, 0, 0.1732], ["V", "4i", 0.4037, 0, 0.846], ["Te", "4i", 0.2083, 0, 0.7688], ["Te", "4i", 0.4047, 0, 0.6156], ["Se", "4g", 0, 0.2536, 0]], "relaxed_in": "r²SCAN+rVV10", "starting_structure": "a calculated one from the Open Quantum Materials Database"}, "ground_state": {"method": "r²SCAN+rVV10", "program": "dft", "energy_above_hull_meV_per_atom": 37, "magnetic_order": "antiferromagnetic"}, "notes_on_the_results": {"notes": ["By Löwdin's projections, V's d orbitals hold 3.79 electrons, and dxy + dx²−y² − (dxz + dyz)/2 − dz² is +0.40, with z along the axis of Vzz. These counts move charge from anions to cations, so they compare only between sites with like neighbours, and to about 0.03 electron. A positive imbalance makes Vzz more positive, but uneven p orbitals, which aren't counted, often outweigh it.", "Where the asymmetry is near 1, Vzz's sign and axis say little."]}, "run_times": {"this_property": ["r²SCAN+rVV10 single point with electric field gradients (24 atoms, 54 k-points, spin-polarised): 1.9 min on 16 vCPUs (Intel Xeon).", "r²SCAN+rVV10 single point (24 atoms, 54 k-points, spin-polarised): 2.7 min on 16 vCPUs (AMD EPYC).", "Together these used 74 vCPU-minutes."]}}